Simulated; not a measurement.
{"formula": "C18H15CrNO3", "space_group": "P-1", "property": "point defect", "of": {"defect": "Cl on O's site", "site": ["O", "2i", 0.4058, 0.0954, 0.0324]}, "method": {"name": "DD-RSH-CAM supercell at one k-point, with the atoms held where r²SCAN+rVV10 left them after a search in PBEsol, and corrected for its size", "program": "VASP 6.6.1, with our DFT code for the band gap and the permittivities, and pydefect 0.10.1 for the correction", "known_error": "Seventeen donors' levels were 0.19 eV from measured ones on average, but the six deeper than 0.1 eV were 0.4 off and the worst 1.7."}, "notes": ["VASP then ran DD-RSH-CAM on three of the defect's structures and on the perfect cell, with the atoms held. Those are the states that were stable in r²SCAN or might become so, and the hybrid hasn't tested any other charge. The valence-band top is the perfect cell's highest level, moved by r²SCAN's step from its k-point to the true top, and the gap of 5.8 eV is DD-RSH-CAM's by our DFT code. DD-RSH-CAM's share of exact exchange falls from 100% at short range to 34% at long range, which is the inverse of the crystal's electronic permittivity, and is half way between at 0.4 Å. Where a band edge is made of d levels whose shell isn't full, DD-RSH-CAM's gap can be far too wide: by 1 to 3 eV in the monoxides from MnO to NiO (Liu et al., 2020, J. Phys.: Condens. Matter 32, 015502). In our tests it is 0.7 eV too wide in TiO₂, whose shell is empty, and in LiCoO₂, whose cobalt has no moment, it is 6.5 eV where HSE06 gives 4.2.", "Only the nearest neighbours are listed, so longer bonds may be left out.", "The remaining notes are on the crystal's structure and ground state.", "In a crystal of molecules, the gap in r²SCAN+rVV10 was typically 35 to 45% narrower than by G₀W₀ in our tests."], "caution": "Some of these results are doubtful; see the notes after them.", "structure": {"cell": {"a": 7.853, "b": 10.054, "c": 10.762, "alpha": 92.39, "beta": 110.73, "gamma": 107.06}, "sites": [["N", "2i", 0.0404, 0.3791, 0.2054], ["H", "2i", 0.0699, 0.9368, 0.4097], ["H", "2i", 0.0721, 0.1541, 1.0163], ["H", "2i", 0.1019, 0.6754, 0.0205], ["H", "2i", 0.0969, 0.0255, 0.8231], ["H", "2i", 0.117, 0.8557, 0.6132], ["H", "2i", 0.1569, 0.3247, 0.576], ["H", "2i", 0.1826, 0.8096, 0.8476], ["H", "2i", 0.2481, 0.7647, 0.449], ["H", "2i", 0.2201, 0.5085, 0.0619], ["H", "2i", 0.2597, 0.559, 0.7944], ["H", "2i", 0.2844, 0.3914, 0.8501], ["H", "2i", 0.35, 0.5381, 0.519], ["H", "2i", 0.4333, 0.6547, 0.3543], ["H", "2i", 0.4261, 0.6616, 0.1187], ["H", "2i", 0.4201, 0.3746, 0.2122], ["Cr", "2i", 0.292, 0.9383, 0.2351], ["C", "2i", 0.0058, 0.1729, 0.9147], ["C", "2i", 0.0201, 0.1004, 0.8066], ["C", "2i", 0.0285, 0.7603, 0.6321], ["C", "2i", 0.0636, 0.7353, 0.7633], ["C", "2i", 0.0733, 0.8768, 0.3253], ["C", "2i", 0.0955, 0.7295, 0.1069], ["C", "2i", 0.1221, 0.3393, 0.4718], ["C", "2i", 0.1744, 0.7801, 0.3476], ["C", "2i", 0.1859, 0.4744, 0.3056], ["C", "2i", 0.1878, 0.7059, 0.238], ["C", "2i", 0.2308, 0.4587, 0.4404], ["C", "2i", 0.3004, 0.6036, 0.2661], ["C", "2i", 0.359, 0.0306, 0.1084], ["C", "2i", 0.3459, 0.4902, 0.82], ["C", "2i", 0.3534, 0.5651, 0.1482], ["C", "2i", 0.3786, 0.1107, 0.3365], ["C", "2i", 0.468, 0.075, 0.6944], ["C", "2i", 0.4789, 0.4748, 0.1829], ["O", "2i", 0.3164, 0.0875, 0.6493], ["O", "2i", 0.4058, 0.0954, 0.0324], ["O", "2i", 0.434, 0.2221, 0.4]], "relaxed_in": "r²SCAN+rVV10", "starting_structure": "a measured one from the Crystallography Open Database"}, "values": {"host_band_gap_eV": 5.76, "stable_charges": [1, 0, -1], "transition_levels": [{"charges": "+1/0", "above_valence_band_eV": 2.29, "below_conduction_band_eV": 3.47}, {"charges": "0/-1", "above_valence_band_eV": 5.01, "below_conduction_band_eV": 0.75}]}, "ground_state": {"method": "r²SCAN+rVV10", "program": "our DFT code", "energy_above_hull_meV_per_atom": 273, "magnetic_order": "none"}, "notes_on_the_results": {"notes": ["Charges from +1 to −1 were calculated, in a supercell of 152 atoms whose images lie 10.8 Å apart. There, at one mean-value k-point, away from Γ, VASP relaxed twelve defect structures with PBEsol, and then, with r²SCAN+rVV10, the best at each charge that the defect held. A relaxation stops, often at its first step in the second functional, once it is predicted to gain under 4 meV more in the first or 8 meV in the second, and that gain is counted. One that runs out of steps may have up to 50 meV left. The size correction (after Kumagai and Oba) uses a static permittivity of 3.2 to 3.6 by axis. Of three sites it is on the one that is lowest at a charge of +1, by 0.16 and 0.18 eV in PBEsol. Its other charges were started only there, and on another site its levels may differ.", "As the Fermi level rises through the gap, the defect's charge goes from +1 to 0, then −1. (+1/0) lies 2.29 eV above the valence-band top and 3.47 eV below the conduction-band bottom. (0/−1) lies 5.01 eV above the valence-band top and 0.75 eV below the conduction-band bottom.", "Counting from the valence-band top, the study from r²SCAN+rVV10's energies, in HSE06's gap of 4.0 eV, has (+1/0) at 1.51 eV; (0/−1) at 3.41 eV. That puts (+1/0) 2.47 eV and (0/−1) 0.57 eV below HSE06's conduction-band bottom.", "At a charge of +1, it has 1 C at 1.61 Å, where O had 1 C at 1.16 Å, and lies 0.5 Å off the site. At a charge of 0, with one unpaired electron and 70% of the atoms' spin on one Cr, it has 1 C at 1.69 Å, where O had 1 C at 1.16 Å, and lies 0.6 Å off the site. At a charge of −1, it has 1 C at 1.89 Å, where O had 1 C at 1.16 Å, and lies 0.6 Å off the site.", "At a charge of +1, DD-RSH-CAM leaves a force of 3.0 eV/Å, net of any in the perfect cell, on an atom, so that state might gain up to some tenths of an eV by relaxing.", "The remaining notes are on the crystal's structure and ground state.", "Its volume ends 5% smaller than in the measured structure from which it began. The calculation leaves out thermal and zero-point expansion."]}, "run_times": {"this_property": ["Our DFT code, r²SCAN DFPT permittivity and Born charges with their ground state (76 atoms, 18 k-points, further k-points of its own for the field's response): 57 s on 16 vCPUs (Intel Xeon).", "Our DFT code, RPA@r²SCAN dielectric matrix at one q-point with its ground state (76 atoms, 1 k-point, 3,127 empty bands, 100 eV screening cutoff): 3.4 min on 16 vCPUs (Intel Xeon).", "Our DFT code, DD-RSH-CAM single point (76 atoms, 12 k-points): 6.3 min on 32 vCPUs (Intel Xeon).", "Our DFT code, DD-RSH-CAM's screened stand-in single point with band energies (76 atoms, 12 k-points, bands at 3 k-points): 7.8 min on 32 vCPUs (Intel Xeon).", "Our DFT code, r²SCAN single point, 2 runs (76 atoms): 13 s (18 k-points) and 30 s (60 k-points) on 16 vCPUs (Intel Xeon).", "Our DFT code, r²SCAN single point with band energies, 3 runs (76 atoms): from 33 s (18 k-points, bands at 30 k-points) to 82 s (18 k-points, bands at 96 k-points) on 16 vCPUs (Intel Xeon), summing to 2.5 min.", "Our DFT code, HSE06 single point with band energies (76 atoms, 12 k-points, bands at 2 k-points): 4.7 min on 32 vCPUs (Intel Xeon).", "Our DFT code, r²SCAN DFPT Γ-point phonons, permittivity and Born charges with their ground state (76 atoms, 18 k-points, further k-points of its own for the field's response): 5.8 min on 16 vCPUs (Intel Xeon).", "pydefect, finite-size charge corrections, 14 runs: 2 to 4 s each on 4 vCPUs, summing to 33 s.", "Its runs, timed or not, include those on the perfect crystal, and the semilocal search for the defect's structures."]}}